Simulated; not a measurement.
{"formula": "TiMnRu2", "space_group": "P4/mmm", "property": "Mössbauer parameters", "of": {"nucleus": "99Ru"}, "method": {"name": "r²SCAN", "program": "dft", "known_error": "In our tests its isomer shifts missed 11 measured ones by 0.06 mm/s on average, of a range of 1.9."}, "notes": ["The parameters are for atoms at rest. Velocities are for the γ ray of 89.4 keV. The coupling is eQVzz, for the excited level's tabulated quadrupole moment Q of +231 mb (Stone, IAEA, INDC(NDS)-0833, 2021).", "The hyperfine field rests on the calculated magnetic order, leaves out its orbital and dipolar parts, which can be as large, and isn't given as a value. In our tests on two oxides, with parallel spins, it was 0.9 and 2.9 times the measured one.", "The isomer shift is against Ru metal, from the density at the nucleus by a straight line that is fitted to the measured shifts of 11 sites. Four of those are complex ions, which we calculated in salts of our own choice. We haven't compared this nucleus's calculated couplings with measured ones.", "The gradients are those of the magnetic state, whose order, uneven filling of the orbitals or slight distortion can give a site a gradient or an asymmetry that the structure's symmetry forbids.", "Where the asymmetry is near 1, the signs and Vzz's axis say little.", "The remaining notes are on the crystal's structure and ground state.", "r²SCAN can give a metal moments that are too large, or that the real one lacks, and can choose the wrong order."], "caution": "Some of these results are doubtful; see the notes after them.", "structure": {"cell": {"a": 3.05, "c": 6.028}, "sites": [["Ti", "1a", 0, 0, 0], ["Mn", "1b", 0, 0, 0.5], ["Ru", "2h", 0.5, 0.5, 0.2468]], "relaxed_in": "r²SCAN", "starting_structure": "a calculated one from the Alexandria database"}, "values": {"sites": {"Ru": {"isomer_shift_mm_per_s": -0.08, "quadrupole_coupling_mm_per_s": 0.1, "Vzz_1e21_V_per_m2": 1.32, "asymmetry": 0.9, "Vzz_axis": "at 73° to its shortest bond (to Ti)", "contact_hyperfine_field_T": null}}}, "ground_state": {"method": "r²SCAN", "program": "dft", "energy_above_hull_meV_per_atom": 31, "magnetic_order": "antiferromagnetic"}, "notes_on_the_results": {"notes": ["At Ru, a coarser mesh of k-points changes the quadrupole coupling by 0.01 mm/s.", "At Ru the calculation gives a contact hyperfine field of size 3.4 T.", "By Löwdin's projections, Ru's d orbitals hold 7.50 electrons, and dxy + dx²−y² − (dxz + dyz)/2 − dz² is +0.03, with z along the axis of Vzz. These counts move charge from anions to cations, so they compare only between sites with like neighbours, and to about 0.03 electron. A positive imbalance makes Vzz more positive, but uneven p orbitals, which aren't counted, often outweigh it."]}, "run_times": {"this_property": ["r²SCAN single point with electric field gradients, 2 runs (16 atoms, spin-polarised): 61 s (384 k-points) and 1.9 min (864 k-points) on 16 vCPUs (Intel Xeon).", "r²SCAN single point (16 atoms, 384 k-points, spin-polarised): 44 s on 16 vCPUs (Intel Xeon).", "Together these used 58 vCPU-minutes."]}}